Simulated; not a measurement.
{"formula": "Zr2IrSi2", "space_group": "P4/mbm", "property": "relaxed structure and formation energy", "method": {"name": "r²SCAN", "program": "dft", "known_error": "On alloys and other crystals with few anions or none in our tests, it missed measured formation enthalpies by 0.05 eV per atom and volumes by 1.5% on average. Its competing phases and elements may have used any of our builds. Put on one zero, their energies agreed within 0.13 meV per atom in nine of ten, but about one magnetic run in fifty ended in another state."}, "notes": ["A learned potential took the relaxation's first steps, and DFT finished it. No distortion of lower symmetry was looked for, except any that an order of spins or orbitals brings, so the crystal may be unstable against one.", "The values with spin–orbit coupling rest on a further run, with no atom moved. All the others leave it out.", "The hull is built from a list of measured and predicted phases of these elements, in the same method. Most of those were relaxed by a learned potential and then loosely by DFT, which in a few left the potential's cell as it was.", "In our tests the cohesive energies of 22 transition metals missed by 0.4 eV per atom on average, and a compound carries its elements' errors in proportion.", "The states at the Fermi level are averaged over about 0.1 eV.", "The formation energy is relative to ω-Zr (lower in r²SCAN than its usual form), fcc Ir and diamond Si."], "values": {"formation_energy_eV_per_atom": -1.1, "energy_above_hull_meV_per_atom": 13, "cohesive_energy_eV_per_atom": 6.67, "band_gap_eV": 0.0, "states_at_fermi_level_per_eV_per_atom": 0.45, "unenhanced_sommerfeld_coefficient_mJ_per_K2_per_mol_of_atoms": 1.06, "density_g_per_cm3": 8.61, "volume_Å3_per_atom": 16.62, "magnetic_order": "none", "formation_energy_with_spin_orbit_eV_per_atom": -1.094, "band_gap_with_spin_orbit_eV": 0.0, "states_at_fermi_level_with_spin_orbit_per_eV_per_atom": 0.46, "dimensions_of_bonding": 3, "is_polar": false, "nearest_neighbours_Å": {"Si–Si": 2.4, "Ir–Si": 2.44, "Zr–Si": 2.74}, "neighbours": {"Zr": "6 Si (2 at 2.74 and 4 at 2.86 Å), 5 Zr (1 at 2.99 and 4 at 3.29 Å) and 4 Ir at 3.15 Å", "Ir": "4 Si at 2.44 Å and 8 Zr at 3.15 Å [cuboctahedron]", "Si": "1 Si at 2.40 Å, 2 Ir at 2.44 Å and 6 Zr (2 at 2.74 and 4 at 2.86 Å)"}, "lowest_mixture_of_other_formulas": [{"formula": "ZrIrSi", "space_group": "Pnma", "share_of_atoms": 0.6, "formation_energy_eV_per_atom": -1.2, "structure_is_from": "the Materials Project"}, {"formula": "ZrSi", "space_group": "Cmcm", "share_of_atoms": 0.4, "formation_energy_eV_per_atom": -0.98, "structure_is_from": "the Materials Project"}], "energy_above_that_mixture_meV_per_atom": 13}, "structure": {"cell": {"a": 6.262, "c": 4.238}, "sites": [["Zr", "4g", 0.1689, 0.6689, 0], ["Ir", "2b", 0, 0, 0.5], ["Si", "4h", 0.3646, 0.8646, 0.5]], "relaxed_in": "r²SCAN", "before_relaxation": {"source": "a calculated one from the Alexandria database", "space_group": "P4/mbm", "cell": {"a": 6.298, "c": 4.242}, "sites": [["Zr", "4g", 0.1691, 0.6691, 0], ["Ir", "2b", 0, 0, 0.5], ["Si", "4h", 0.3646, 0.8646, 0.5]]}}, "notes_on_the_results": {"notes": ["Another structure of this formula, one built by analogy with a form of Zr₂CoSi₂, in space group C2/m, lies 25 meV per atom above the crystal.", "The relaxed crystal is itself among the listed phases, one from Alexandria.", "No lower state came from starting with parallel or opposed spins."]}, "run_times": {"relaxation_and_ground_state": ["The learned potential PET-MAD, first guess at the structure, which DFT may not use (10 atoms): 12 s on 4 vCPUs (AMD EPYC).", "r²SCAN single point, 10 runs: from 7 s (10 atoms, 192 k-points, light settings) to 20 s (20 atoms, 96 k-points, spin-polarised, light settings) on 4 vCPUs (AMD EPYC), summing to 2.2 min.", "r²SCAN single point (20 atoms, 96 k-points, spin-polarised, light settings): 14 s on 16 vCPUs (AMD EPYC).", "r²SCAN relaxation (10 atoms, 216 k-points, 7 steps): 19 s on 4 vCPUs (AMD EPYC).", "r²SCAN single point with band energies (10 atoms, 300 k-points, bands at 153 k-points): 8 s on 16 vCPUs (AMD EPYC).", "r²SCAN single point with density of states (10 atoms, 175 k-points, 1,400-point k-mesh for the density of states): 7 s on 16 vCPUs (AMD EPYC).", "r²SCAN+SOC single point with density of states (10 atoms, 175 k-points, 1,400-point k-mesh for the density of states): 32 s on 16 vCPUs (AMD EPYC).", "Together these used 27 vCPU-minutes."]}}